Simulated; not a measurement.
{"fragment": "cyclo[CH(SiH)CHCHCHCH]", "formula": "SiC5H6", "face": "tetragonal MoSi₂(110)", "about": "Part of a network of reactions for the thermal atomic layer deposition of MoSi2 on itself. The slab was cut from the crystal at rev-vdW-DF2's lattice (a = 3.215, c = 7.867 Å), and is 6.8 Å thick, with its lowest 50% of atoms held and Mo and Si outermost. In rev-vdW-DF2 its surface energy is 8% above that of the lowest face that was tried, (112), at chemical potentials midway between those of the film's equilibria with its two neighbouring solids. In rev-vdW-DF2's tests of this slab with Cl, CO and an adatom, a finer k-mesh than the energies' moved an energy of adsorption by up to 0.005 eV (0.2%), a wider cell (where the site was the same) by 0.007 eV (0.3%), and more held layers by 0.04 eV (2.1%), where the percentages are of those energies' mean size. The film is taken to be this form of the crystal, though it may grow in another, or be amorphous.", "method": "Plane-wave PAW DFT. rev-vdW-DF2 made the structures and vibrations, from starts that learned potentials proposed, and r²SCAN+rVV10, optB88-vdW and RPBE are single points on those structures. optB88-vdW is close kin to rev-vdW-DF2, so their agreement shows little, and RPBE has no dispersion, so it binds large fragments too weakly. A star marks what is adsorbed. Each fragment is alone in its cell on a clean face, where a film that grows is crowded and rough. Energies are electronic, with no zero-point energy unless they say so. The slab is Mo28Si56, with its lowest 42 atoms held, in a cell of 1.25 nm² by 25 Å, with a dipole correction. Its k-mesh is 2×2 shifted for structures and 3×3 for energies, which are extrapolated from a Gaussian smearing of 0.2 eV. Each energy had a search for lower electronic states. rev-vdW-DF2's also tested for a magnet, and the other methods have spin only where it found one. Free molecules and solids were relaxed in rev-vdW-DF2 too, in cells and meshes of their own, and each method has one cutoff for them and the slab. Atoms count as bonded within 1.22 times the sum of their covalent radii plus 0.1 Å, and hollows of different stacking aren't told apart. Wavenumbers are with the slab held still, so by the reduced mass the stretch of a bond to one of its atoms is too low, by up to about half where that atom is much the lighter.", "search": "The learned potential PET-MAD relaxed 112 starts, which were made by docking it at random sites. It then tried 96 changes to the lowest. Another learned potential relaxed 144 more starts. DFT relaxed 5 of the proposed structures.", "known_errors": ["Against 9 binding energies of H, O and small molecules on Ru, Rh and Ir, derived from measurements, the mean absolute error was 0.33 eV (29% of the mean size) in rev-vdW-DF2, 0.49 (43%) in r²SCAN+rVV10, 0.33 (29%) in optB88-vdW and 0.29 (25%) in RPBE. In rev-vdW-DF2, all of them were too strong. RPBE's error is mostly that of NH₃ and two alkanes, which it binds too weakly or not at all. In rev-vdW-DF2, 7 differences between them of over 0.2 eV (0.61 on average) were 25% off, and 100% had the right sign. So rev-vdW-DF2 missed our pass mark (0.2 eV and 25%, with differences under 50% off and 85% right in sign). Trends between faces are barely tested. No measured case had a halogen, a precursor or a large ligand, or was on Mo or a compound.", "A random 75 early fragments were searched again, about three times as hard and from another seed. In rev-vdW-DF2 that found a state over 0.1 eV lower (3% of a mean formation energy) in 6 of them, by at most 0.8 eV. The larger ones among them had had about 50 to 65 starts on PET-MAD, where later ones have 112."], "first_starts_that_became_something_else_on_PET-MAD": {"[CH]1[CH][CH]2[SiH][CH]2[CH]1*": 26, "(Cp)* + SiH*": 8, "cyclo[CH(Si)CHCHCHCH]* + H*": 3, "[C]1[CH][CH][CH]2[SiH][CH]12* + H*": 1}, "formation_energy_eV": {"reaction": "SiH4(g) + 5 CH4(g) → cyclo[CH(SiH)CHCHCHCH]* + 9 H2(g)", "rev-vdW-DF2": 4.03, "r²SCAN+rVV10": 4.79, "optB88-vdW": 4.23, "RPBE": 6.24, "range": "2.21 eV, 46% of their mean size (0.76 eV without RPBE)", "signs": "agree"}, "in_rev-vdW-DF2": {"bonded": "Si to 1 Mo and 1 Si; C to 1 Si (×2); C to 1 Mo (×2)", "bonds_to_the_slab_Å": {"Si1–Mo(s)": [2.46], "Si1–Si(s)": [2.53], "C5–Si(s)": [1.96], "C7–Si(s)": [1.96], "C9–Mo(s)": [2.35], "C11–Mo(s)": [2.42]}, "own_bonds_Å": {"Si1–H2": 1.51, "Si1–C3": 1.94, "C3–C5": 1.54, "C5–C7": 1.54, "C7–C9": 1.51, "C3–C11": 1.52, "C9–C11": 1.41}, "bader_charge_e": -1.43, "bader_charges_e": {"Si1": 1.19, "C3": -0.58, "C5": -0.56, "C7": -0.56, "C9": -0.19, "C11": -0.16}, "work_function_eV": {"clean": 4.45, "with_it": 4.18}, "d_band_centre_of_the_bonded_atoms_when_clean_eV": -0.11, "largest_move_of_a_slab_atom_Å": 0.23, "poses_and_their_eV_above_it_on_the_structures_mesh": [["Si to 1 Mo and 1 Si; C to 1 Si (×2); C to 1 Mo (×2)", 0.0], ["Si to 1 Mo and 2 Si; C to 1 Mo (×2)", 0.35], ["Si to 1 Mo and 1 Si; C to 1 Mo (×2)", 0.47], ["Si to 2 Mo and 2 Si; H to 1 Mo; C to 1 Mo (×2)", 0.51]], "structure_Å": "Si1 0.00 0.00 2.02; H2 0.89 0.65 3.05; C3 -1.83 0.27 2.63; H4 -1.82 0.12 3.73; C5 -2.79 -0.72 1.95; H6 -2.75 -1.73 2.39; C7 -4.20 -0.08 1.96; H8 -4.87 -0.50 2.73; C9 -3.90 1.39 2.11; H10 -4.66 2.09 2.46; C11 -2.52 1.59 2.31; H12 -2.12 2.52 2.72; Si(s) -0.55 1.39 -0.01; Mo(s) 0.33 -1.20 -0.10; Si(s) -2.22 -0.79 0.07; Si(s) -4.95 -0.26 0.16; Mo(s) -3.08 1.95 -0.01"}, "run_times": ["a search for a fragment's poses with the learned potential PET-MAD (96 atoms): 743 s on 16 vCPUs (AMD EPYC).", "relaxations with a learned potential, and not DFT (96 atoms): 23 s on one shared H100.", "rev-vdW-DF2 relaxation of a slab, 6 runs (84 to 96 atoms): 23 to 249 s each on 16 vCPUs (AMD EPYC, Intel Xeon).", "rev-vdW-DF2 single point on a slab, with a search for lower electronic states, 3 runs (84 to 96 atoms): 23 to 313 s each on 16 vCPUs (AMD EPYC).", "r²SCAN+rVV10 single point on a slab, with a search for lower electronic states, 2 runs (84 to 96 atoms): 89 to 130 s each on 16 vCPUs (AMD EPYC).", "optB88-vdW single point on a slab, with a search for lower electronic states, 2 runs (84 to 96 atoms): 34 to 70 s each on 16 vCPUs (AMD EPYC, Intel Xeon).", "RPBE single point on a slab, with a search for lower electronic states, 2 runs (84 to 96 atoms): 37 to 70 s each on 16 vCPUs (AMD EPYC, Intel Xeon).", "rev-vdW-DF2 force constants of an adsorbate by finite differences in the DFT code, 2 runs (96 atoms): 519 to 646 s each on 16 vCPUs (AMD EPYC)."]}